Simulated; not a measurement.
{"formula": "Mg4P6ON12", "space_group": "I-43m", "property": "second-order optical susceptibility", "method": {"name": "r²SCAN perturbation theory to third order, for the electrons at low frequency with the ions held", "program": "The DFT code, with our own scripts for the figures over directions", "known_error": "In our tests on 17 crystals with gaps over 1.5 eV in r²SCAN, a main entry was typically 15% from the one measured with infrared light and at worst 3 times it, in NaNO₂, and small entries were far rougher."}, "notes": ["The response has local fields but no excitons, and keeps r²SCAN's own gap, which is about 4.5 eV on its k-mesh, though a mesh can miss the band edges.", "d is half of χ⁽²⁾, in Voigt's notation with x, y and z along a, b and c. Symmetry, and Kleinman's at low frequency, gives the entries that aren't listed, and all change sign in the inverted crystal.", "A powder's d is Kurtz and Perry's root mean square over orientations, which ignores phase matching. The largest d is a size, without its sign.", "Miller's ratio is the powder's d over the cube of the mean linear susceptibility.", "A direction in square brackets is a lattice vector's.", "The remaining notes are on the crystal's structure and ground state.", "The gap in r²SCAN is typically 20 to 30% too narrow, by our tests."], "structure": {"cell": {"a": 8.091}, "sites": [["Mg", "8c", 0.1487, 0.1487, 0.1487], ["P", "12d", 0.25, 0.5, 0], ["O", "2a", 0, 0, 0], ["N", "24g", 0.139, 0.139, 0.4056]], "relaxed_in": "r²SCAN", "starting_structure": "a guess, made by putting other elements into another crystal's structure, and relaxing or resizing it with learned potentials"}, "values": {"powder_d_pm_per_V": 2.22, "largest_d_with_pump_and_harmonic_polarised_alike_pm_per_V": 3.04, "light_polarised_for_that_d": "along [111]", "d_pm_per_V": {"d14": 2.63}, "refractive_index": 1.907, "miller_ratio_pm_per_V": 0.121}, "ground_state": {"method": "r²SCAN", "program": "dft", "energy_above_hull_meV_per_atom": 0, "magnetic_order": "none"}, "run_times": {"this_property": ["r²SCAN DFPT Raman tensors and χ⁽²⁾ with their ground state (23 atoms, 3×3×3 k-mesh, further k-points of its own for the field's response): 57 s on 16 vCPUs (Intel Xeon)."]}}